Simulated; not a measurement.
{"formula": "Ca6MoO8", "space_group": "I4/mmm", "property": "effective masses", "method": {"name": "r²SCAN+U without spin–orbit coupling or phonons, as the bare bands' conductivity masses, averaged over each edge's carriers at 300 K", "program": "The DFT code and BoltzTraP2 26.3.1"}, "notes": ["A carrier's mass is the harmonic mean over directions.", "The distance to the next band is the least at one k-point, among the states within 0.1 eV of the edge.", "The moments are held in their order, which a real crystal may have lost at 300 K. Another order, even of nearly the same energy, can halve or double a heavy mass.", "Values are capped at 50 mₑ. A heavier mass is only rough, and the interpolation's noise can make it far too light.", "These masses can depend strongly on the U, and with the same U two codes differed by a quarter in one of our tests. Real carriers in such a crystal may hop as small polarons, which are left out.", "The remaining notes are on the crystal's structure and ground state.", "The gap in r²SCAN+U may be too narrow, but a U on Mo or W can also open a gap in a crystal that is really a metal.", "r²SCAN+U can choose the wrong magnetic order, or give one to a crystal that really has none.", "With a U, an order of the d orbitals can distort a crystal far more than it really does."], "caution": "Some of these results are doubtful; see the notes after them.", "structure": {"cell": {"a": 6.682, "c": 9.524}, "sites": [["Ca", "4c", 0, 0.5, 0], ["Ca", "8f", 0.25, 0.25, 0.25], ["Mo", "2a", 0, 0, 0], ["O", "4d", 0, 0.5, 0.25], ["O", "4e", 0, 0, 0.225], ["O", "8h", 0.2166, 0.2166, 0]], "relaxed_in": "r²SCAN+U (U = 2.7 eV on Mo)", "starting_structure": "a calculated one from the Alexandria database"}, "values": {"electron_mass_mₑ": 3.0, "electron_masses_by_direction_mₑ": {"in the ab plane": 2.0, "along c": "over 50"}, "electron_density_of_states_mass_mₑ": 3.8, "effective_density_of_conduction_states_at_300_K_per_cm3": 1.8e+20, "distance_to_the_next_conduction_band_of_its_spin_eV": 0.89, "hole_mass_mₑ": 46, "hole_masses_by_direction_mₑ": {"in the ab plane": 38, "along c": "over 50"}, "hole_density_of_states_mass_mₑ": 21, "effective_density_of_valence_states_at_300_K_per_cm3": 2.4e+21, "distance_to_the_next_valence_band_of_its_spin_eV": 0.0}, "ground_state": {"method": "r²SCAN+U", "program": "dft", "energy_above_hull_meV_per_atom": 9, "magnetic_order": "antiferromagnetic"}, "notes_on_the_results": {"notes": ["Electrons: 2.00 mₑ in the ab plane and 790 along c, with a harmonic mean of 3.00. Their density-of-states mass, with all bands and valleys, is 3.79 mₑ. At the edge's own wavevector, the next band of its spin lies 0.91 eV higher. Among the states within 0.1 eV of the edge, that vertical distance falls to about 0.89 eV.", "Holes: 38.4 mₑ in the ab plane and 78 along c, with a harmonic mean of 46.2. Their density-of-states mass, with all bands and valleys, is 21.1 mₑ. At the edge's own wavevector, the next band of its spin lies 0.06 eV lower. Among the states within 0.1 eV of the edge, that vertical distance falls to zero.", "The magnetic cell is twice as large as the crystal's primitive cell. That folds the bands, so the next band can be the same one, brought from another wavevector.", "The remaining notes are on the crystal's structure and ground state.", "The crystal's structure is within 0.1 Å of space group Fm-3m.", "The crystal's relaxation began in space group Fm-3m with 15 atoms in the primitive cell, and didn't keep that symmetry."], "on_the_method": {"known_error": "We have no test on magnets or on bands as narrow as its holes', whose masses depend strongly on the functional and the U, and whose real carriers often hop as small polarons."}}, "run_times": {"this_property": ["r²SCAN+U single point with band energies, 5 runs (30 atoms, 100 k-points, spin-polarised): from 23 s (bands at 20 k-points) to 94 s (bands at 320 k-points) on 16 vCPUs (AMD EPYC), summing to 4.9 min.", "BoltzTraP2, band interpolation and Boltzmann transport (30 atoms, 6 bands, 112 irreducible k-points): 3 s on 4 vCPUs (AMD EPYC).", "Together these used 79 vCPU-minutes."]}}